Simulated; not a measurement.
{"layers_of": "P", "formula": "P", "series": "Only the coverage changes.", "face": "Mo₅Si₃(110)", "about": "Part of a network of reactions for the thermal atomic layer deposition of Mo5Si3 on itself. The slab was cut from the crystal at rev-vdW-DF2's lattice (a = 9.661, c = 4.905 Å), and is 6.8 Å thick, with its lowest 39% of atoms held and Si outermost. In rev-vdW-DF2 it had the lowest surface energy of 18 endings of 3 low-index faces that aren't polar, each in its smallest cell, at chemical potentials midway between those of the film's equilibria with its two neighbouring solids. In rev-vdW-DF2's tests of this slab with Cl, CO and an adatom, a finer k-mesh than the energies' moved an energy of adsorption by up to 0.01 eV (0.7%), a wider cell (where the site was the same) by 0.010 eV (0.5%), and more held layers by 0.11 eV (5.8%), where the percentages are of those energies' mean size.", "method": "Plane-wave PAW DFT in our DFT code. rev-vdW-DF2 made the structures and vibrations, from starts that learned potentials proposed, and r²SCAN+rVV10, optB88-vdW and RPBE are single points on those structures. optB88-vdW is close kin to rev-vdW-DF2, so their agreement shows little. RPBE has no dispersion, so it binds large fragments too weakly, to the slab and to each other. A star marks what is adsorbed. Energies are electronic, with no zero-point energy unless they say so. PET-MAD ran with D3 dispersion. The slab is Mo30Si24, with its lowest 21 atoms held, in a cell of 1.01 nm² by 22.5 Å, with a dipole correction. Its k-mesh is 2×2 shifted for structures and 3×3 for energies, which are extrapolated from a Gaussian smearing of 0.2 eV. Each energy had a search for lower electronic states. rev-vdW-DF2's also tested for a magnet, and the other methods have spin only where it found one. Each layer is the lowest that was found with every copy whole and touching the slab, and with no atom of the slab over about 1.8 Å from its site. It has to repeat with the cell, so an order that doesn't fit is missed. Copies may not come within bonding distance, of about 1.25 single bonds, except by metal, Si or B atoms, or as bare P. Nothing here tests a layer against breaking up, or against a compound of the film.", "known_errors": ["Against 9 binding energies of H, O and small molecules on Ru, Rh and Ir, derived from measurements, the mean absolute error was 0.33 eV (29% of the mean size) in rev-vdW-DF2, 0.49 (43%) in r²SCAN+rVV10, 0.33 (29%) in optB88-vdW and 0.29 (25%) in RPBE. In rev-vdW-DF2, all of them were too strong. RPBE's error is mostly that of NH₃ and two alkanes, which it binds too weakly or not at all. In rev-vdW-DF2, 7 differences between them of over 0.2 eV (0.61 on average) were 25% off, and 100% had the right sign. So rev-vdW-DF2 missed our pass mark (0.2 eV and 25%, with differences under 50% off and 85% right in sign). Trends between faces are barely tested. No measured case had a halogen, a precursor or a large ligand, or was on Mo or a compound.", "Against the 7 densest layers seen in vacuum on Ru and Rh, the mean absolute error was 0.10 of a layer (17% of the mean size) in rev-vdW-DF2, 0.14 (23%) in r²SCAN+rVV10, 0.10 (17%) in optB88-vdW and 0.08 (14%) in RPBE. Ours end where one more molecule binds by under 30 kT, partly at assumed temperatures, and Cl's and Br's were 56% and 31% too dense in rev-vdW-DF2, though slow sticking may limit the measured ones. Against 2 measured falls of binding with coverage on Ru, the mean absolute error was 0.18 eV (41% of the mean size) in rev-vdW-DF2, 0.15 (34%) in r²SCAN+rVV10, 0.18 (40%) in optB88-vdW and 0.07 (16%) in RPBE. So rev-vdW-DF2 met our pass mark (20% in the layers, and 0.2 eV and 50% in the falls). No measured case was of a large ligand, or on Mo or a compound.", "For 42 random fragments and faces, a search twice as long from another seed differed by 0.010 eV a copy on average over 216 counts (4% of their mean change with coverage), and 0.24 at worst, where no atom of the slab had moved by over 0.8 Å. Where one had, it was 0.037 eV a copy on average over 69 counts (11% of their mean change with coverage), and 0.23 at worst.", "In 54 random cases with no spin in the narrower cells, VASP's r²SCAN+rVV10 gave the changes in a copy's mean energy with coverage within 0.011 eV of this program's on average (2.4% of their mean size), and 0.05 eV at worst."], "search": "At each count the learned potential PET-MAD began 64 to 128 relaxations, of ordered and random arrangements and of changes to the lowest. Another learned potential also ranked the lowest, with short anneals. DFT relaxed up to 4 of each count, and a lower one may exist.", "reaction": "PH3(g) → P* + 1.5 H2(g)", "how_to_read": "A further copy's energy is the mean for those added since the row before. Structures have z from the clean slab's highest atom. Only the last listed copy vibrates, with everything else still, and it needn't be a typical one.", "clean_face_in_rev-vdW-DF2": {"sides_Å": [[10.04, 0.0], [-0.74, 10.01]], "repeats_of_its_smallest_cell": 3, "work_function_eV": 4.92, "highest_atoms_Å": "Mo 1.76 9.10 -2.03; Mo 5.35 5.76 -2.03; Mo 8.95 2.43 -2.03; Mo 5.74 2.58 -2.03; Mo 8.59 9.25 -2.03; Mo 2.15 5.92 -2.03; Si 4.12 0.83 -0.90; Si 6.97 7.51 -0.90; Si 0.53 4.17 -0.90; Mo 3.24 3.49 -1.02; Mo 6.84 0.16 -1.02; Mo -0.35 6.83 -1.02; Mo 1.40 1.51 -1.02; Mo 4.26 8.19 -1.02; Mo 7.85 4.85 -1.02; Si 0.16 9.18 0.00; Si 3.75 5.84 0.00; Si 7.34 2.50 0.00; Si 1.95 7.51 0.00; Si 5.55 4.17 0.00; Si 9.14 0.83 0.00"}, "layers": [{"copies": 1, "per_nm²": 1.0, "each_further_copy_eV": {"rev-vdW-DF2": -1.35, "r²SCAN+rVV10": -1.36, "optB88-vdW": -1.3, "RPBE": -0.95, "range": "0.41 eV, 33% of their mean size (0.06 eV without RPBE)", "signs": "agree"}, "in_rev-vdW-DF2": {"copies_by_their_bonds": {"P to 2 Mo and 1 Si": 1}, "bonds_to_the_slab_Å": {"P–Mo": "2.42", "P–Si": "2.32"}, "mean_bader_charge_e": -0.68, "work_function_eV": 5.01, "largest_move_of_a_slab_atom_Å": 0.16, "the_last_copy's_wavenumbers_cm-1": "202 242 344", "structure_Å": "P 5.87 8.53 0.83"}}, {"copies": 4, "per_nm²": 4.0, "each_further_copy_eV": {"rev-vdW-DF2": -1.23, "r²SCAN+rVV10": -1.26, "optB88-vdW": -1.19, "RPBE": -0.9, "range": "0.36 eV, 31% of their mean size (0.07 eV without RPBE)", "signs": "agree"}, "mean_of_all_copies_eV": {"rev-vdW-DF2": -1.26, "r²SCAN+rVV10": -1.28, "optB88-vdW": -1.22, "RPBE": -0.91}, "in_rev-vdW-DF2": {"copies_by_their_bonds": {"P to 1 Mo and 2 Si": 2, "P to 2 Mo and 1 Si": 2}, "bonds_to_the_slab_Å": {"P–Mo": "2.42 to 2.60", "P–Si": "2.24 to 2.34"}, "to_the_nearest_other_copy_Å": "4.46 to 4.88", "mean_bader_charge_e": -0.81, "work_function_eV": 5.2, "largest_move_of_a_slab_atom_Å": 0.15, "the_last_copy_is_bonded": "P to 1 Mo and 2 Si", "the_last_copy's_wavenumbers_cm-1": "165 240 380", "structure_Å": "P 0.79 0.88 1.44; P 8.05 6.51 0.82; P 4.47 9.83 0.85; P 3.83 4.15 1.44"}}, {"copies": 6, "per_nm²": 6.0, "each_further_copy_eV": {"rev-vdW-DF2": -0.85, "r²SCAN+rVV10": -0.82, "optB88-vdW": -0.75, "RPBE": -0.45, "range": "0.40 eV, 56% of their mean size (0.10 eV without RPBE)", "signs": "agree"}, "mean_of_all_copies_eV": {"rev-vdW-DF2": -1.12, "r²SCAN+rVV10": -1.13, "optB88-vdW": -1.06, "RPBE": -0.76}, "in_rev-vdW-DF2": {"copies_by_their_bonds": {"P to 1 Mo and 2 Si": 3, "P to 2 Mo and 1 Si": 3}, "bonds_to_the_slab_Å": {"P–Mo": "2.42 to 2.69", "P–Si": "2.23 to 2.32"}, "to_the_nearest_other_copy_Å": "2.80", "contacts_of_bonding_length_between_copies": {"P–P": 3}, "mean_bader_charge_e": -0.76, "work_function_eV": 5.1, "largest_move_of_a_slab_atom_Å": 0.16, "the_last_copy_is_bonded": "P to 2 Mo and 1 Si", "the_last_copy's_wavenumbers_cm-1": "202 229 332", "structure_Å": "P 4.00 4.30 1.55; P 0.40 7.64 1.55; P 7.59 0.96 1.55; P 3.04 1.76 0.83; P 9.49 5.10 0.83; P 5.89 8.44 0.83"}}, {"copies": 8, "per_nm²": 8.0, "each_further_copy_eV": {"rev-vdW-DF2": -0.13, "r²SCAN+rVV10": -0.05, "optB88-vdW": -0.02, "RPBE": 0.31, "range": "0.44 eV, 345% of their mean size (0.11 eV without RPBE)", "signs": "differ, but only by RPBE's"}, "mean_of_all_copies_eV": {"rev-vdW-DF2": -0.87, "r²SCAN+rVV10": -0.86, "optB88-vdW": -0.8, "RPBE": -0.49}, "in_rev-vdW-DF2": {"copies_by_their_bonds": {"P to 2 Mo and 1 Si": 5, "P to 1 Mo and 2 Si": 3}, "bonds_to_the_slab_Å": {"P–Mo": "2.39 to 2.77", "P–Si": "2.20 to 2.56"}, "to_the_nearest_other_copy_Å": "2.17 to 3.13", "contacts_of_bonding_length_between_copies": {"P–P": 3}, "mean_bader_charge_e": -0.64, "work_function_eV": 5.05, "largest_move_of_a_slab_atom_Å": 0.25, "the_last_copy_is_bonded": "P to 2 Mo and 1 Si", "the_last_copy's_wavenumbers_cm-1": "151 285 323", "structure_Å": "P 3.21 1.86 1.00; P 9.45 5.29 1.04; P 4.61 9.78 0.87; P 3.49 7.33 1.58; P 0.47 0.52 1.65; P 6.92 3.81 1.65; P 1.62 3.36 0.96; P 7.97 6.88 0.93"}}, {"copies": 10, "per_nm²": 9.9, "each_further_copy_eV": {"rev-vdW-DF2": 0.05, "r²SCAN+rVV10": 0.17, "optB88-vdW": 0.09, "RPBE": 0.47, "range": "0.42 eV, 215% of their mean size (0.12 eV without RPBE)", "signs": "agree"}, "mean_of_all_copies_eV": {"rev-vdW-DF2": -0.69, "r²SCAN+rVV10": -0.65, "optB88-vdW": -0.62, "RPBE": -0.3}, "in_rev-vdW-DF2": {"copies_by_their_bonds": {"P to 1 Mo and 2 Si": 4, "P to 2 Mo and 1 Si": 3, "P to 1 Mo and 1 Si": 2, "P to 1 Si": 1}, "bonds_to_the_slab_Å": {"P–Mo": "2.48 to 2.79", "P–Si": "2.22 to 2.77"}, "to_the_nearest_other_copy_Å": "2.19 to 2.78", "contacts_of_bonding_length_between_copies": {"P–P": 8}, "mean_bader_charge_e": -0.47, "work_function_eV": 4.89, "largest_move_of_a_slab_atom_Å": 0.19, "the_last_copy_is_bonded": "P to 2 Mo and 1 Si", "the_last_copy's_wavenumbers_cm-1": "197 244 308", "structure_Å": "P 0.70 0.78 1.58; P 9.52 5.14 0.82; P 7.09 4.03 1.59; P 3.88 2.84 1.74; P 6.40 0.49 1.71; P 3.82 7.46 1.56; P 5.88 8.38 1.06; P 4.20 0.69 1.44; P 0.15 7.21 1.48; P 1.78 2.95 1.16"}}, {"copies": 12, "per_nm²": 11.9, "each_further_copy_eV": {"rev-vdW-DF2": -0.18, "r²SCAN+rVV10": 0.09, "optB88-vdW": -0.12, "RPBE": 0.31, "range": "0.49 eV, 280% of their mean size (0.27 eV without RPBE)", "signs": "differ"}, "mean_of_all_copies_eV": {"rev-vdW-DF2": -0.6, "r²SCAN+rVV10": -0.53, "optB88-vdW": -0.54, "RPBE": -0.2}, "in_rev-vdW-DF2": {"copies_by_their_bonds": {"P to 1 Si": 3, "P to 1 Mo and 1 Si": 3, "P to 1 Mo": 3, "P to 2 Mo and 1 Si": 2, "P to 2 Si": 1}, "bonds_to_the_slab_Å": {"P–Mo": "2.44 to 3.02", "P–Si": "2.27 to 2.82"}, "to_the_nearest_other_copy_Å": "2.14 to 2.28", "contacts_of_bonding_length_between_copies": {"P–P": 11}, "mean_bader_charge_e": -0.35, "work_function_eV": 4.97, "largest_move_of_a_slab_atom_Å": 0.62, "the_last_copy_is_bonded": "P to 2 Mo and 1 Si", "the_last_copy's_wavenumbers_cm-1": "185 280 357", "structure_Å": "P 9.56 2.23 2.07; P 9.47 4.28 0.91; P 5.71 5.40 2.03; P 9.54 6.44 1.61; P 7.44 6.29 0.89; P 1.63 1.69 1.38; P 4.52 -0.12 1.12; P 2.45 4.80 1.18; P 3.51 2.93 1.67; P 0.47 9.64 2.32; P 2.36 8.46 2.16; P 5.70 8.97 1.12"}}, {"copies": 14, "per_nm²": 13.9, "each_further_copy_eV": {"rev-vdW-DF2": -0.04, "r²SCAN+rVV10": 0.04, "optB88-vdW": 0.0, "RPBE": 0.41, "range": "0.45 eV, 367% of their mean size (0.08 eV without RPBE)", "signs": "differ"}, "mean_of_all_copies_eV": {"rev-vdW-DF2": -0.52, "r²SCAN+rVV10": -0.45, "optB88-vdW": -0.46, "RPBE": -0.11}, "in_rev-vdW-DF2": {"copies_by_their_bonds": {"P to 1 Si": 5, "P to 1 Mo and 1 Si": 4, "P to 2 Mo and 1 Si": 3, "P to 1 Mo": 2}, "bonds_to_the_slab_Å": {"P–Mo": "2.41 to 3.10", "P–Si": "2.27 to 2.71"}, "to_the_nearest_other_copy_Å": "2.16 to 2.27", "contacts_of_bonding_length_between_copies": {"P–P": 14}, "mean_bader_charge_e": -0.31, "work_function_eV": 4.84, "largest_move_of_a_slab_atom_Å": 0.59, "the_last_copy_is_bonded": "P to 2 Mo and 1 Si", "the_last_copy's_wavenumbers_cm-1": "235 304 370", "structure_Å": "P 7.94 3.07 2.20; P 5.50 6.70 2.25; P 4.04 3.23 1.61; P 7.29 9.65 1.76; P 9.36 1.38 2.39; P 6.07 0.53 1.73; P 2.49 4.75 1.19; P 1.22 9.78 2.17; P 2.47 7.96 2.34; P 4.47 8.52 1.37; P 2.95 1.39 0.83; P -0.64 6.69 1.64; P 9.34 4.54 1.02; P 7.31 6.51 0.93"}}, {"copies": 16, "per_nm²": 15.9, "each_further_copy_eV": {"rev-vdW-DF2": 0.29, "r²SCAN+rVV10": 0.43, "optB88-vdW": 0.55, "RPBE": 0.75, "range": "0.46 eV, 91% of their mean size (0.26 eV without RPBE)", "signs": "agree"}, "mean_of_all_copies_eV": {"rev-vdW-DF2": -0.42, "r²SCAN+rVV10": -0.34, "optB88-vdW": -0.33, "RPBE": 0.0}, "in_rev-vdW-DF2": {"copies_by_their_bonds": {"P to 1 Mo and 1 Si": 5, "P to 1 Mo and 2 Si": 4, "P to 1 Si": 4, "P to 2 Mo and 1 Si": 1, "P to 2 Si": 1, "P to 2 Mo and 2 Si": 1}, "bonds_to_the_slab_Å": {"P–Mo": "2.42 to 3.06", "P–Si": "2.31 to 2.82"}, "to_the_nearest_other_copy_Å": "2.17 to 2.30", "contacts_of_bonding_length_between_copies": {"P–P": 21}, "mean_bader_charge_e": -0.24, "work_function_eV": 4.81, "largest_move_of_a_slab_atom_Å": 0.37, "the_last_copy_is_bonded": "P to 1 Si", "the_last_copy's_wavenumbers_cm-1": "222 280 309", "structure_Å": "P 5.07 7.67 1.82; P 0.21 5.62 1.19; P 3.48 9.13 1.67; P 3.04 1.88 1.00; P 0.95 2.16 1.69; P 7.02 5.55 1.57; P 8.66 4.11 1.63; P 6.02 2.55 1.95; P -0.40 8.96 2.43; P 8.39 7.40 1.22; P 6.71 8.97 1.13; P 5.41 0.74 0.82; P 8.69 0.42 2.37; P 1.66 6.89 2.47; P 1.89 4.07 1.10; P 3.25 5.32 2.41"}}, {"copies": 17, "per_nm²": 16.9, "each_further_copy_eV": {"rev-vdW-DF2": 0.15, "r²SCAN+rVV10": 0.32, "optB88-vdW": 0.25, "RPBE": 0.56, "range": "0.41 eV, 128% of their mean size (0.17 eV without RPBE)", "signs": "agree"}, "mean_of_all_copies_eV": {"rev-vdW-DF2": -0.39, "r²SCAN+rVV10": -0.3, "optB88-vdW": -0.3, "RPBE": 0.03}, "in_rev-vdW-DF2": {"copies_by_their_bonds": {"P to 1 Si": 6, "P to 1 Mo and 2 Si": 6, "P to 1 Mo and 1 Si": 4, "P to 1 Mo": 1}, "bonds_to_the_slab_Å": {"P–Mo": "2.47 to 2.60", "P–Si": "2.34 to 2.80"}, "to_the_nearest_other_copy_Å": "2.17 to 2.27", "contacts_of_bonding_length_between_copies": {"P–P": 26}, "mean_bader_charge_e": -0.2, "work_function_eV": 4.7, "largest_move_of_a_slab_atom_Å": 0.37, "the_last_copy_is_bonded": "P to 1 Mo and 2 Si", "the_last_copy's_wavenumbers_cm-1": "259 317 337", "structure_Å": "P 8.12 5.15 1.66; P 5.14 3.92 2.40; P 8.40 7.33 1.10; P 5.19 7.50 1.68; P 0.24 5.59 1.10; P 6.77 8.96 1.18; P 7.12 2.07 2.39; P 3.43 5.36 2.42; P -0.19 8.62 2.34; P 1.43 7.12 2.34; P 3.62 8.99 1.72; P 8.68 0.48 2.42; P 1.99 4.08 1.18; P 5.65 0.79 1.20; P 0.65 2.40 1.68; P 2.25 0.95 1.72; P 3.96 2.35 1.20"}}, {"copies": 18, "per_nm²": 17.9, "each_further_copy_eV": {"rev-vdW-DF2": 0.66, "r²SCAN+rVV10": 0.83, "optB88-vdW": 0.89, "RPBE": 1.18, "range": "0.52 eV, 58% of their mean size (0.23 eV without RPBE)", "signs": "agree"}, "mean_of_all_copies_eV": {"rev-vdW-DF2": -0.33, "r²SCAN+rVV10": -0.24, "optB88-vdW": -0.23, "RPBE": 0.09}, "in_rev-vdW-DF2": {"copies_by_their_bonds": {"P to 1 Mo and 2 Si": 6, "P to 1 Si": 6, "P to 1 Mo and 1 Si": 6}, "bonds_to_the_slab_Å": {"P–Mo": "2.46 to 2.61", "P–Si": "2.33 to 2.75"}, "to_the_nearest_other_copy_Å": "2.17 to 2.27", "contacts_of_bonding_length_between_copies": {"P–P": 30}, "mean_bader_charge_e": -0.21, "work_function_eV": 4.63, "largest_move_of_a_slab_atom_Å": 0.35, "the_last_copy_is_bonded": "P to 1 Si", "the_last_copy's_wavenumbers_cm-1": "197 260 278", "structure_Å": "P 3.91 2.29 1.12; P 3.29 5.49 2.38; P 7.16 5.70 1.70; P 5.59 0.74 1.12; P 1.99 4.07 1.12; P 8.75 4.22 1.70; P 5.15 7.56 1.70; P 2.30 0.89 1.70; P 0.71 2.36 1.70; P 3.56 9.04 1.70; P 8.82 0.35 2.38; P 1.63 7.03 2.38; P 8.44 7.41 1.12; P 6.77 8.96 1.12; P 0.32 5.63 1.12; P -0.30 8.82 2.38; P 5.23 3.69 2.38; P 6.89 2.15 2.38"}}], "denser_layers": "With 19 copies PET-MAD's relaxations left no such layer: a copy rose out of contact with the slab (31 starts); one of the slab's atoms left its site (1 start). DFT didn't try that count. So the last row is where the search ended, and a real layer may saturate before or after it.", "unevenness": "In rev-vdW-DF2 these counts lie above patches of a thinner and a denser layer: 10 (0.23 eV a cell). Either the copies gather into islands, or the cell or the search missed a lower arrangement.", "whether_the_methods_agree_on_further_copies": {"margin_eV": 0.05, "on_each_member's_sign": {"agree": 6, "disagree": 2, "too_close_to_tell": 2}, "on_each_pair's_order": {"agree": 42, "disagree": 1, "too_close_to_tell": 2}}, "run_times": ["a search for a fragment's layers with the learned potential PET-MAD (75 atoms): 1,963 s on 16 vCPUs (AMD EPYC).", "anneals by molecular dynamics, and relaxations with a learned potential, and not DFT, 10 runs (55 to 72 atoms): 22 to 104 s each on one shared H100.", "relaxations with a learned potential, and not DFT, 10 runs (55 to 72 atoms): 1 s each on one shared H100.", "rev-vdW-DF2 relaxation of a slab in our DFT code, 37 runs (54 to 72 atoms): 20 to 191 s each on 16 vCPUs (AMD EPYC, Intel Xeon).", "rev-vdW-DF2 single point on a slab in our DFT code, with a search for lower electronic states, 12 runs (54 to 72 atoms): 14 to 495 s each on 16 vCPUs (AMD EPYC, Intel Xeon).", "r²SCAN+rVV10 single point on a slab in our DFT code, with a search for lower electronic states, 11 runs (54 to 72 atoms): 64 to 318 s each on 16 vCPUs (AMD EPYC, Intel Xeon).", "optB88-vdW single point on a slab in our DFT code, with a search for lower electronic states, 11 runs (54 to 72 atoms): 19 to 83 s each on 16 vCPUs (AMD EPYC, Intel Xeon).", "RPBE single point on a slab in our DFT code, with a search for lower electronic states, 11 runs (54 to 72 atoms): 16 to 140 s each on 16 vCPUs (AMD EPYC, Intel Xeon).", "rev-vdW-DF2 force constants of an adsorbate by finite differences in our DFT code, 10 runs (55 to 72 atoms): 41 to 81 s each on 16 vCPUs (AMD EPYC, Intel Xeon)."]}